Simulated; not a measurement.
{"formula": "Y3Ga11", "space_group": "Immm", "property": "optical response and colour of a metal", "method": {"name": "r²SCAN", "program": "dft", "known_error": "In our tests on 21 metals, its reflectance near 633 nm missed the measured one by 4 percentage points in the median, but by 19 to 28 in copper, TiN and AuAl₂, and in an earlier test by 38 in VN."}, "notes": ["The spectrum is that of independent particles, without local fields or spin–orbit coupling. The free electrons' damping isn't calculated, but taken as 0.1 eV. The transitions between bands are smeared by 0.1 eV, and their lifetimes, which would smooth peaks and dips, are left out.", "A reflectance is a flat surface's at normal incidence, and the colour is that of its mirror reflection in daylight. They and ε are means over polarisations. The film is free-standing and has that mean ε, and the sunlight is AM1.5G. The sphere is far smaller than the wavelength, and a value for a range is a mean over photon energy.", "The lowest plasmon is taken as the first energy at which ε₁ rises through zero with an ε₂ under 2, or under 5 if that zero is sharp. The strongest peak of energy loss can lie far higher. Over 8 eV ε₁ often grazes zero, so the plasmon can be many eV wide, and another zero could have counted. Its energy hasn't been tested against measurement."], "values": {"unscreened_plasma_energy_of_free_electrons_eV": 4.65, "least_unscreened_plasma_energy_over_polarisations_eV": 4.45, "polarisation_of_plasmon_and_onset": "none, as they are those of the mean ε", "lowest_plasmon_eV": 14.12, "interband_onset_eV": null, "reflectance_percent": {"450 nm": 65, "550 nm": 67, "633 nm": 68, "650 nm": 68}, "permittivity_at_633_nm": {"ε1": -11, "ε2": 31}, "interband_ε2": {"0.5 eV": 120, "0.75 eV": 84, "1 eV": 68, "1.25 eV": 53, "1.5 eV": 41, "2 eV": 30, "3 eV": 20, "5 eV": 6.7}, "plasmonic_quality_−ε1/ε2_at_633_nm": 0.37, "colour_CIELAB": {"L*": 85, "a*": 0, "b*": 1, "C*": 1}, "sunlight_absorbed_by_an_opaque_piece_percent": 29, "daylight_through_a_10_nm_film_percent": 14, "width_of_hyperbolic_range_eV": 0.0, "absorption_of_a_small_sphere_in_water_um2_per_um3": {"400 to 700 nm": 10, "700 to 1350 nm": 2.9}, "mean_interband_ε2_from_800_to_2500_nm": 69}, "structure": {"cell": {"a": 4.263, "b": 9.779, "c": 12.695}, "sites": [["Y", "2a", 0, 0, 0], ["Y", "4i", 0, 0, 0.3229], ["Ga", "2d", 0.5, 0, 0.5], ["Ga", "4h", 0, 0.2164, 0.5], ["Ga", "8l", 0, 0.2705, 0.1446], ["Ga", "8l", 0, 0.3736, 0.3351]], "relaxed_in": "r²SCAN", "starting_structure": "a calculated one from the Alexandria database"}, "ground_state": {"method": "r²SCAN", "program": "dft", "energy_above_hull_meV_per_atom": 43, "magnetic_order": "none"}, "notes_on_the_results": {"notes": ["The free electrons' plasma energy is 4.65 eV (4.7 along a, 4.5 along b and 4.8 along c). With the transitions between bands, the lowest plasmon lies at 14.12 eV, where the mean ε₁ rises through zero and ε₂, with the free electrons' part, is 0.10.", "The mean ε₂ of the transitions between bands is already over 1 at 0.3 eV, the lowest energy that is looked at, so no onset is given. A clear window, in which it stays under 1 just above the plasmon, is looked for only where the plasmon lies under 5 eV.", "At 633 nm, depending on the polarisation, it reflects 69% along a, 67% along b and 67% along c, a contrast of 2 points.", "The absorption of a small sphere of it in water has no strong, clear peak between 0.5 and 5 eV, but rises to 60 μm² per μm³ by 5 eV. The sphere's plasmon needs ε₁ near −3.5 and a small ε₂."]}, "run_times": {"this_property": ["r²SCAN single point with independent-particle optics (14 atoms, 288 k-points, 144-point k-mesh for the optics, 181 bands, k·p interpolation between the k-points): 47 s on 16 vCPUs (AMD EPYC)."]}}